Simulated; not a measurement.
{"molecule": "Mo(NtBu)2(OH)", "what": "How bis(tert-butylimido)(hydroxo)molybdenum ionises, takes up an electron and breaks into ions, in the gas", "formula": "C8H19MoN2O", "ligands": {"NtBu": "tert-butylimido", "OH": "hydroxo"}, "about": "Each species is calculated as one molecule in vacuum, in its lowest form found. Molecules are chosen to fill series, and some have never been made.", "series": ["The ions of Mo(NtBu)2X, in the gas", "The ions of Mo(NtBu)ₙ(OH), in the gas", "The ions of Mo(NtBu)2(OH)ₙ, in the gas", "Ions by the loss of NtBu from Mo(NtBu)2X, in the gas", "Ions by the loss of NtBu from Mo(NtBu)2(OH)ₙ, in the gas", "Ions by the loss of X from Mo(NtBu)2X, in the gas", "Ions by the loss of OH from Mo(NtBu)ₙ(OH), in the gas"], "method": {"program": "PySCF 2.15.1, with density fitting. Our own code converges most of its orbitals, by direct minimisation, moves the atoms, and does some of its sums in a faster order.", "structures": "Relaxed in ωB97X-D3(BJ) and def2-TZVP (def2-SVP on C and H past 12 atoms), with core potentials beyond Kr, and with diffuse s and p functions for an anion. Differences of its forces gave the harmonic vibrations. Hirshfeld's charges and spins rest on spherical, spin-restricted Hartree–Fock atoms in their ground configurations, with fractional fillings.", "search": "A neutral's shapes, conformers and spins were searched with the learned potential OrbMol-v2, and then with DFT. Each ion was relaxed in its likely spins, first in def2-SVP, from the neutral's structure, from forms that the potential proposed and, with up to 8 atoms, from stretched and bent ones. It's the lowest form that any start reached, even if its bonds changed. Other isomers weren't searched for, and may lie lower.", "energies": "Differences of single points on those structures, with all electrons and scalar relativity (X2C), in x2c-TZVPPall with diffuse s, p and d functions (on H, x2c-TZVPall with a diffuse s). Each electronic state is the lowest found in ωB97X-D3(BJ), and the other methods start from it. Open shells are unrestricted, and so is a singlet where that was found to lower it. The main method is ωB97M-V, whose VV10 term is added after convergence, and B2GP-PLYP is a double hybrid. Each species has the spin that is lowest in ωB97M-V, unless all three other functionals put another lower. PBE0, and r²SCAN more so, tend to spread a hole or an extra electron too widely, which makes such ions too stable. An anion counts only if it holds its electron, in ωB97M-V and at its own structure, since the energy of one that doesn't depends on the basis.", "shared_terms": "Every method's value includes the same spin–orbit shift, from two-component X2C with Boettger's screening, in a split-valence basis, with 30% exact and 70% non-collinear Slater exchange, whose spin part is scaled where a transition metal's spin would otherwise change. In tests that scaling itself lowered a state by up to 0.14 eV (2% of an ionisation energy), and which states had it isn't recorded. The shift can also miss much of a degenerate level's lowering, which matters most in small radicals of heavy metals. Adiabatic values and thresholds are for 0 K, with the same unscaled zero-point energies. Vertical ones have none. An affinity is positive where the anion lies below the neutral.", "neutrals_whose_search_was_refined_in_PBE0-D3(BJ)_in_dft": ["Mo(NtBu)2(OH)", "Mo(NtBu)2", "OH"]}, "checks_against_measurements": ["On 24 measured vertical ionisation energies of transition metals' compounds (d⁰ and d¹⁰ halides and oxides, metallocenes and two carbonyls), ωB97M-V is off by a mean of 0.22 eV (2.3%), which passes the limit of 5% that was set beforehand, as do its trends. It had no case like this one, so this counts as unchecked.", "On 23 measured adiabatic ionisation energies of transition metals' compounds (small oxides, carbonyls, Cp compounds and three monofluorides), ωB97M-V is off by a mean of 0.22 eV (2.9%), which passes the limit of 5% that was set beforehand, as do its trends. It had no case like this one, so this counts as unchecked.", "On 36 measured adiabatic electron affinities of transition metals' compounds (mostly oxides and carbonyls, with only two halides), ωB97M-V is off by a mean of 0.20 eV (9.8%), which passes the limit of 12% that was set beforehand, as do its trends. It had no case like this one, so this counts as unchecked.", "On 14 measured vertical detachment energies (two thirds of them of metal halides' closed-shell anions), ωB97M-V is off by a mean of 0.13 eV (2.7%), but that is too few to judge. It gave no value for 1 more. Its mean signed error is -2.0%, and its largest is 0.22 eV. Its differences between related molecules are 17% off, and 5 of the 5 that are clearly not zero have the right sign. The other methods' mean errors are PBE0-D3(BJ) 11.1% on 14, r²SCAN-D4 15.0% on 14, B2GP-PLYP-D3(BJ) 5.4% on 14, CCSD(T) 1.2% on 14.", "On 16 measured thresholds of dissociative ionisation (of halomethanes, three hydrides and three carbonyls), ωB97M-V is off by a mean of 0.25 eV (2.1%), which passes the limit of 3% that was set beforehand, as do its trends. It had no case like this one, so this counts as unchecked.", "Vertical affinities and the other thresholds have no check of their own."], "check_of_the_search": "120 of these molecules, of up to 25 atoms, were drawn at random and calculated again from other starts, with twice the search. Of 63 main-group ones, 59 kept their ionisation energies and adiabatic affinity within 0.05 eV (about 0.5% of an ionisation energy), and in 1 a value changed by over 0.2 eV or only one search found the ion. Of 57 with a transition metal, 54 kept their ionisation energies and adiabatic affinity within 0.05 eV (about 0.5% of an ionisation energy), and in none a value changed by over 0.2 eV or only one search found the ion.", "check_in_a_second_code": "Psi4 1.11 repeated ωB97M-V's single points for 56 small molecules drawn at random, from its own first guess and with no search for the electronic state. Of 99 adiabatic ionisation energies and affinities, 88 agree within 0.02 eV (about 0.2% of an ionisation energy, or 1% of an affinity), and 9 differ by over 0.1 eV. In 8 of those Psi4's total energies are the higher, as they would be if it stopped in a higher state. The median difference is 0.3 meV. ", "doubts": ["Some of these results are doubtful; see the notes after them."], "ionisation": {"vertical_ionisation_energy": {"eV": {"ωB97M-V": 7.55, "PBE0-D3(BJ)": 7.45, "r²SCAN-D4": 7.36, "B2GP-PLYP-D3(BJ)": 7.19}, "agreement": "They agree on its sign, and span 0.36 eV (5% of ωB97M-V's).", "of_which_eV": {"spin–orbit": 0.0}}, "adiabatic_ionisation_energy": {"eV": {"ωB97M-V": 7.1, "PBE0-D3(BJ)": 6.94, "r²SCAN-D4": 6.86, "B2GP-PLYP-D3(BJ)": 6.63}, "agreement": "They agree on its sign, and span 0.47 eV (7% of ωB97M-V's).", "of_which_eV": {"zero-point": 0.04, "spin–orbit": 0.0}}, "the_ion's_relaxation_from_the_neutral's_structure_in_ωB97M-V_eV": -0.48, "the_orbital_that_is_emptied_in_ωB97M-V": {"percent_on": {"Mo 4d": 62, "Mo 5s": 21, "N 2p": 9, "beyond the free atoms' filled and partly filled shells": 4}, "rms_radius_Å": 1.5, "without_that_electron_it_is_a": "singlet"}}, "attachment": {"vertical_electron_affinity": {"eV": {"ωB97M-V": 1.22, "PBE0-D3(BJ)": 0.99, "r²SCAN-D4": 0.93, "B2GP-PLYP-D3(BJ)": 1.09}, "agreement": "They agree on its sign, and span 0.29 eV (24% of ωB97M-V's).", "of_which_eV": {"spin–orbit": 0.0}}, "adiabatic_electron_affinity": {"eV": {"ωB97M-V": 1.43, "PBE0-D3(BJ)": 1.19, "r²SCAN-D4": 1.15, "B2GP-PLYP-D3(BJ)": 1.31}, "agreement": "They agree on its sign, and span 0.28 eV (20% of ωB97M-V's).", "of_which_eV": {"zero-point": 0.06, "spin–orbit": 0.0}}, "anion's_vertical_detachment_energy": {"eV": {"ωB97M-V": 1.46, "PBE0-D3(BJ)": 1.21, "r²SCAN-D4": 1.15, "B2GP-PLYP-D3(BJ)": 1.46}, "agreement": "They agree on its sign, and span 0.31 eV (21% of ωB97M-V's).", "of_which_eV": {"spin–orbit": 0.0}}, "the_ion's_relaxation_from_the_neutral's_structure_in_ωB97M-V_eV": -0.15, "the_extra_electron's_orbital_in_the_relaxed_anion_in_ωB97M-V": {"percent_on": {"Mo 4d": 66, "Mo 5s": 29}, "rms_radius_Å": 1.6, "without_that_electron_it_is_a": "doublet"}}, "breaking": {"a_threshold_is": "The least energy that an electron has to bring, for two parts at rest in their lowest forms. An ion can appear later than that, since no barrier or rate of breaking is calculated, and attachment happens only at the molecule's resonances, which aren't calculated either. A negative threshold means that the step gives out energy. To break a bond into neutrals or an ion pair, an electron usually has to excite the molecule first, which can take several eV more than the energy given. Only the breaks that are listed were calculated, and another, such as one within a ligand or the loss of H2 or HX, may need less.", "breaks": [{"parts": [{"species": "Mo(NtBu)(OH)", "name": "(tert-butylimido)(hydroxo)molybdenum", "spins": {"Mo(NtBu)(OH)": "quartet", "Mo(NtBu)(OH)⁺": "triplet", "Mo(NtBu)(OH)⁻": "triplet"}, "in_ωB97M-V_eV": {"adiabatic ionisation energy": 6.98, "adiabatic electron affinity": 0.97}}, {"species": "NtBu", "name": "tert-butylnitrene", "spins": {"NtBu": "triplet", "NtBu⁺": "doublet", "NtBu⁻": "doublet"}, "in_ωB97M-V_eV": {"adiabatic ionisation energy, to NtBu⁺ (rearranged)": 6.0, "adiabatic electron affinity": 0.28}, "notes": ["NtBu⁺ has 1 stretched or broken C–C bond (2.60 Å) and 1 new C–N contact at a bonding distance (1.42 Å)."]}], "thresholds": [{"bond dissociation energy at 0 K": "Mo(NtBu)2(OH) → Mo(NtBu)(OH) + NtBu", "eV": {"ωB97M-V": 4.35, "PBE0-D3(BJ)": 4.3, "r²SCAN-D4": 4.43, "B2GP-PLYP-D3(BJ)": 4.87}, "agreement": "They agree on its sign, and span 0.57 eV (13% of ωB97M-V's).", "of_which_eV": {"zero-point": -0.12, "spin–orbit": 0.0}}, {"dissociative ionisation": "e⁻ + Mo(NtBu)2(OH) → Mo(NtBu)(OH)⁺ + NtBu + 2 e⁻", "eV": {"ωB97M-V": 11.33, "PBE0-D3(BJ)": 11.28, "r²SCAN-D4": 11.35, "B2GP-PLYP-D3(BJ)": 11.85}, "agreement": "They agree on its sign, and span 0.57 eV (5% of ωB97M-V's).", "of_which_eV": {"zero-point": -0.12, "spin–orbit": 0.0}, "dissociation_energy_of_Mo(NtBu)2(OH)⁺_into_these_in_ωB97M-V_eV": 4.23}, {"dissociative ionisation": "e⁻ + Mo(NtBu)2(OH) → Mo(NtBu)(OH) + NtBu⁺ (rearranged) + 2 e⁻", "eV": {"ωB97M-V": 10.35, "PBE0-D3(BJ)": 10.22, "r²SCAN-D4": 10.33, "B2GP-PLYP-D3(BJ)": 10.87}, "agreement": "They agree on its sign, and span 0.65 eV (6% of ωB97M-V's).", "of_which_eV": {"zero-point": -0.12, "spin–orbit": 0.0}, "dissociation_energy_of_Mo(NtBu)2(OH)⁺_into_these_in_ωB97M-V_eV": 3.25}, {"dissociative attachment": "e⁻ + Mo(NtBu)2(OH) → Mo(NtBu)(OH)⁻ + NtBu", "eV": {"ωB97M-V": 3.38, "PBE0-D3(BJ)": 3.66, "r²SCAN-D4": 3.87, "B2GP-PLYP-D3(BJ)": 3.98}, "agreement": "They agree on its sign, and span 0.60 eV (18% of ωB97M-V's).", "of_which_eV": {"zero-point": -0.16, "spin–orbit": 0.0}, "dissociation_energy_of_Mo(NtBu)2(OH)⁻_into_these_in_ωB97M-V_eV": 4.81}, {"dissociative attachment": "e⁻ + Mo(NtBu)2(OH) → Mo(NtBu)(OH) + NtBu⁻", "eV": {"ωB97M-V": 4.07, "PBE0-D3(BJ)": 4.1, "r²SCAN-D4": 4.15, "B2GP-PLYP-D3(BJ)": 4.62}, "agreement": "They agree on its sign, and span 0.55 eV (14% of ωB97M-V's).", "of_which_eV": {"zero-point": -0.21, "spin–orbit": 0.0}, "dissociation_energy_of_Mo(NtBu)2(OH)⁻_into_these_in_ωB97M-V_eV": 5.5}, {"ion pair": "e⁻ + Mo(NtBu)2(OH) → Mo(NtBu)(OH)⁻ + NtBu⁺ (rearranged) + e⁻", "eV": {"ωB97M-V": 9.38, "PBE0-D3(BJ)": 9.58, "r²SCAN-D4": 9.77, "B2GP-PLYP-D3(BJ)": 9.98}, "agreement": "They agree on its sign, and span 0.60 eV (6% of ωB97M-V's).", "of_which_eV": {"zero-point": -0.16, "spin–orbit": 0.0}}]}, {"parts": [{"species": "Mo(NtBu)2", "name": "bis(tert-butylimido)molybdenum", "spins": {"Mo(NtBu)2": "triplet", "Mo(NtBu)2⁺": "doublet", "Mo(NtBu)2⁻": "quartet"}, "in_ωB97M-V_eV": {"adiabatic ionisation energy": 6.25, "adiabatic electron affinity": 1.4}}, {"species": "OH", "name": "hydroxyl radical", "spins": {"OH": "doublet", "OH⁺": "triplet", "OH⁻": "singlet"}, "in_ωB97M-V_eV": {"adiabatic ionisation energy": 12.98, "adiabatic electron affinity": 1.7}}], "thresholds": [{"bond dissociation energy at 0 K": "Mo(NtBu)2(OH) → Mo(NtBu)2 + OH", "eV": {"ωB97M-V": 4.83, "PBE0-D3(BJ)": 4.71, "r²SCAN-D4": 4.78, "B2GP-PLYP-D3(BJ)": 4.87}, "agreement": "They agree on its sign, and span 0.16 eV (3% of ωB97M-V's).", "of_which_eV": {"zero-point": -0.13, "spin–orbit": 0.0}}, {"dissociative ionisation": "e⁻ + Mo(NtBu)2(OH) → Mo(NtBu)2⁺ + OH + 2 e⁻", "eV": {"ωB97M-V": 11.08, "PBE0-D3(BJ)": 10.86, "r²SCAN-D4": 10.91, "B2GP-PLYP-D3(BJ)": 11.32}, "agreement": "They agree on its sign, and span 0.46 eV (4% of ωB97M-V's).", "of_which_eV": {"zero-point": -0.1, "spin–orbit": 0.0}, "dissociation_energy_of_Mo(NtBu)2(OH)⁺_into_these_in_ωB97M-V_eV": 3.97}, {"dissociative ionisation": "e⁻ + Mo(NtBu)2(OH) → Mo(NtBu)2 + OH⁺ + 2 e⁻", "eV": {"ωB97M-V": 17.8, "PBE0-D3(BJ)": 17.67, "r²SCAN-D4": 17.77, "B2GP-PLYP-D3(BJ)": 17.8}, "agreement": "They agree on its sign, and span 0.13 eV (1% of ωB97M-V's).", "of_which_eV": {"zero-point": -0.17, "spin–orbit": 0.0}, "dissociation_energy_of_Mo(NtBu)2(OH)⁺_into_these_in_ωB97M-V_eV": 10.7}, {"dissociative attachment": "e⁻ + Mo(NtBu)2(OH) → Mo(NtBu)2⁻ + OH", "eV": {"ωB97M-V": 3.43, "PBE0-D3(BJ)": 3.41, "r²SCAN-D4": 3.52, "B2GP-PLYP-D3(BJ)": 3.76}, "agreement": "They agree on its sign, and span 0.35 eV (10% of ωB97M-V's).", "of_which_eV": {"zero-point": -0.21, "spin–orbit": 0.0}, "dissociation_energy_of_Mo(NtBu)2(OH)⁻_into_these_in_ωB97M-V_eV": 4.86}, {"dissociative attachment": "e⁻ + Mo(NtBu)2(OH) → Mo(NtBu)2 + OH⁻", "eV": {"ωB97M-V": 3.12, "PBE0-D3(BJ)": 3.14, "r²SCAN-D4": 3.17, "B2GP-PLYP-D3(BJ)": 3.13}, "agreement": "They agree on its sign, and span 0.05 eV (2% of ωB97M-V's).", "of_which_eV": {"zero-point": -0.13, "spin–orbit": 0.0}, "dissociation_energy_of_Mo(NtBu)2(OH)⁻_into_these_in_ωB97M-V_eV": 4.55}, {"ion pair": "e⁻ + Mo(NtBu)2(OH) → Mo(NtBu)2⁺ + OH⁻ + e⁻", "eV": {"ωB97M-V": 9.37, "PBE0-D3(BJ)": 9.28, "r²SCAN-D4": 9.29, "B2GP-PLYP-D3(BJ)": 9.58}, "agreement": "They agree on its sign, and span 0.30 eV (3% of ωB97M-V's).", "of_which_eV": {"zero-point": -0.1, "spin–orbit": 0.0}}]}], "notes": ["In ωB97M-V the lowest dissociative ionisation here is e⁻ + Mo(NtBu)2(OH) → Mo(NtBu)(OH) + NtBu⁺ (rearranged) + 2 e⁻, at 10.35 eV. It's the lowest in the other methods too.", "Of the thresholds given, the lowest whose ion keeps its own bonds is e⁻ + Mo(NtBu)2(OH) → Mo(NtBu)2⁺ + OH + 2 e⁻, at 11.08 eV.", "In ωB97M-V the lowest dissociative attachment here is e⁻ + Mo(NtBu)2(OH) → Mo(NtBu)2 + OH⁻, at 3.12 eV. It's the lowest in the other methods too."]}, "structures": [{"species": "Mo(NtBu)2(OH)", "spin": "doublet", "⟨S²⟩_in_ωB97M-V": 0.76, "in_ωB97X-D3(BJ)": {"parts": [{"part": "Mo", "count": 1, "Hirshfeld_charge_e": 0.69, "Hirshfeld_spin": 1.0}, {"part": "NtBu", "count": 2, "distances_Å": {"Mo–N": 1.727}, "Hirshfeld_charge_e": -0.23, "Hirshfeld_spin": -0.01}, {"part": "OH", "count": 1, "distances_Å": {"Mo–O": 1.918}, "Hirshfeld_charge_e": -0.23, "Hirshfeld_spin": 0.02}], "angles_degrees": {"N–Mo–N": [113], "N–Mo–O": [120, 121]}, "zero_point_energy_eV": 7.284, "atoms_Å": "Mo 0.000 0.000 0.000; C 3.554 1.514 -0.163; C 3.015 0.266 -0.874; C 2.939 0.503 -2.389; C 3.902 -0.949 -0.567; N 1.678 -0.022 -0.408; H 3.546 1.366 0.928; H 2.930 2.389 -0.397; H 4.587 1.730 -0.480; H 2.537 -0.388 -2.896; H 3.939 0.719 -2.796; H 2.278 1.355 -2.611; H 3.928 -1.139 0.517; H 4.933 -0.777 -0.916; H 3.506 -1.847 -1.065; C -0.106 3.532 -1.121; C -0.620 3.046 0.240; C -2.059 3.526 0.471; C 0.297 3.537 1.369; N -0.611 1.597 0.239; H -0.744 3.148 -1.932; H -0.108 4.633 -1.166; H 0.920 3.174 -1.292; H -2.719 3.159 -0.330; H -2.106 4.627 0.487; H -2.439 3.147 1.432; H -0.059 3.161 2.341; H 0.313 4.638 1.405; H 1.323 3.172 1.214; O -1.149 -1.402 -0.628; H -2.087 -1.340 -0.831"}}, {"species": "Mo(NtBu)2(OH)⁺", "spin": "singlet", "spins_relaxed": ["singlet", "triplet"], "starts_relaxed": {"by the learned potential": 42, "by DFT": 4}, "in_ωB97X-D3(BJ)": {"parts": [{"part": "Mo", "count": 1, "Hirshfeld_charge_e": 1.03}, {"part": "NtBu", "count": 2, "distances_Å": {"Mo–N": 1.697}, "Hirshfeld_charge_e": 0.04}, {"part": "OH", "count": 1, "distances_Å": {"Mo–O": 1.862}, "Hirshfeld_charge_e": -0.11}], "angles_degrees": {"N–Mo–N": [109], "N–Mo–O": [106, 108]}, "zero_point_energy_eV": 7.324, "atoms_Å": "Mo 0.000 0.000 0.000; C 3.444 1.661 -0.521; C 2.894 0.376 -1.145; C 2.662 0.527 -2.655; C 3.814 -0.819 -0.849; N 1.600 0.047 -0.562; H 3.531 1.564 0.572; H 2.804 2.524 -0.754; H 4.446 1.867 -0.925; H 2.243 -0.396 -3.081; H 3.623 0.735 -3.149; H 1.976 1.359 -2.869; H 3.950 -0.954 0.234; H 4.802 -0.637 -1.298; H 3.402 -1.745 -1.276; C -0.143 3.393 -1.461; C -0.621 3.040 -0.048; C -2.067 3.503 0.176; C 0.315 3.606 1.027; N -0.609 1.586 0.071; H -0.795 2.938 -2.222; H -0.171 4.485 -1.593; H 0.888 3.051 -1.627; H -2.739 3.070 -0.579; H -2.120 4.599 0.098; H -2.423 3.210 1.175; H -0.027 3.323 2.034; H 0.321 4.705 0.968; H 1.345 3.247 0.885; O -0.966 -0.919 -1.300; H -1.751 -0.604 -1.767"}}, {"species": "Mo(NtBu)2(OH)⁻", "spin": "singlet", "spins_relaxed": ["singlet", "triplet"], "starts_relaxed": {"by the learned potential": 76, "by DFT": 6}, "in_ωB97X-D3(BJ)": {"parts": [{"part": "Mo", "count": 1, "Hirshfeld_charge_e": 0.33}, {"part": "NtBu", "count": 2, "distances_Å": {"Mo–N": 1.749}, "Hirshfeld_charge_e": -0.51}, {"part": "OH", "count": 1, "distances_Å": {"Mo–O": 1.96}, "Hirshfeld_charge_e": -0.32}], "angles_degrees": {"N–Mo–N": [115], "N–Mo–O": [122]}, "zero_point_energy_eV": 7.219, "atoms_Å": "Mo 0.000 0.000 0.000; C 2.168 0.523 -3.163; C 2.610 0.089 -1.757; C 3.480 -1.178 -1.852; C 3.414 1.217 -1.091; N 1.442 -0.195 -0.970; H 1.528 1.416 -3.090; H 1.572 -0.276 -3.632; H 3.036 0.750 -3.809; H 3.774 -1.504 -0.842; H 4.394 -1.003 -2.449; H 2.903 -1.993 -2.318; H 2.792 2.122 -1.017; H 4.331 1.456 -1.660; H 3.692 0.921 -0.067; C 0.485 3.633 1.288; C -0.559 3.088 0.301; C -0.267 3.621 -1.112; C -1.968 3.532 0.738; N -0.491 1.655 0.297; H 1.490 3.299 0.987; H 0.467 4.738 1.330; H 0.291 3.234 2.296; H 0.741 3.308 -1.425; H -0.332 4.723 -1.156; H -0.985 3.188 -1.826; H -2.718 3.119 0.045; H -2.065 4.633 0.753; H -2.186 3.141 1.744; O -1.002 -1.530 0.704; H -0.669 -2.407 0.494"}}], "notes_on_the_results": {"doubts": ["In the reference determinant of B2GP-PLYP-D3(BJ), Mo(NtBu)(OH)⁺ is a mixture of spins (⟨S²⟩ is 2.24, against 2.00 for a pure triplet), which makes B2GP-PLYP-D3(BJ) less sure.", "In the reference determinant of B2GP-PLYP-D3(BJ), Mo(NtBu)(OH)⁻ is a mixture of spins (⟨S²⟩ is 2.21, against 2.00 for a pure triplet), which makes B2GP-PLYP-D3(BJ) less sure.", "The methods disagree on the spin of Mo(NtBu)2: the singlet is lower in B2GP-PLYP-D3(BJ), by up to 0.08 eV. The relaxed Mo(NtBu)2 is taken as the triplet in every method.", "In the reference determinant of B2GP-PLYP-D3(BJ), Mo(NtBu)2⁺ is a mixture of spins (⟨S²⟩ is 1.30, against 0.75 for a pure doublet), which makes B2GP-PLYP-D3(BJ) less sure.", "In the reference determinant of B2GP-PLYP-D3(BJ), Mo(NtBu)2(OH) at the anion's structure is a mixture of spins (⟨S²⟩ is 0.98, against 0.75 for a pure doublet), which makes B2GP-PLYP-D3(BJ) less sure."]}, "run_times": ["ωB97X-D3(BJ) relaxations of a neutral species, with its vibrations, and its single points in four functionals and with spin–orbit coupling, and its ions at that structure, its Hartree–Fock orbitals and its dipole in small fields, in PySCF, 2 runs (29 to 31 atoms): 2,699 to 3,590 s each on 16 vCPUs (AMD EPYC).", "search over the ions' shapes, conformers and spins, with the learned potential OrbMol-v2, 4 runs (14 to 31 atoms): 147 to 457 s each on 4 vCPUs (AMD EPYC).", "ωB97X-D3(BJ) relaxations of a cation, with its vibrations, and its single points in four functionals and with spin–orbit coupling, in PySCF, 2 runs (29 to 31 atoms): 3,100 to 3,662 s each on 16 vCPUs (AMD EPYC).", "ωB97X-D3(BJ) relaxations of an anion, with its vibrations, and its single points in four functionals and with spin–orbit coupling, in PySCF, 2 runs (29 to 31 atoms): 2,828 to 6,088 s each on 16 vCPUs (AMD EPYC).", "search over shapes, conformers and spins, with the learned potential OrbMol-v2, 2 runs (14 to 17 atoms): 24 to 128 s each on 4 vCPUs (AMD EPYC).", "ωB97X-D3(BJ) relaxations of a neutral species, with its vibrations, and its single points in four functionals and with spin–orbit coupling, and its ions at that structure, its Hartree–Fock orbitals and its dipole in small fields, in PySCF (17 atoms): 1,915 s on 8 vCPUs (Intel Xeon).", "ωB97X-D3(BJ) relaxations of a cation, with its vibrations, and its single points in four functionals and with spin–orbit coupling, in PySCF (17 atoms): 1,810 s on 8 vCPUs (AMD EPYC).", "ωB97X-D3(BJ) relaxations of an anion, with its vibrations, and its single points in four functionals and with spin–orbit coupling, in PySCF (17 atoms): 2,060 s on 8 vCPUs (Intel Xeon).", "ωB97X-D3(BJ) relaxations of a neutral species, with its vibrations, and its single points in four functionals and with spin–orbit coupling, and its ions at that structure, its Hartree–Fock orbitals and its dipole in small fields, in PySCF, 2 runs (2 to 14 atoms): 21 to 732 s each on 4 vCPUs (AMD EPYC).", "ωB97X-D3(BJ) relaxations of a cation, with its vibrations, and its single points in four functionals and with spin–orbit coupling, in PySCF, 2 runs (2 to 14 atoms): 16 to 588 s each on 4 vCPUs (AMD EPYC).", "ωB97X-D3(BJ) relaxations of an anion, with its vibrations, and its single points in four functionals and with spin–orbit coupling, in PySCF, 2 runs (2 to 14 atoms): 16 to 656 s each on 4 vCPUs (AMD EPYC)."]}